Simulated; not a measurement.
{"formula": "Ta3O6N", "space_group": "Cm", "property": "Seebeck coefficient against doping and temperature", "of": {"carriers": "holes"}, "method": {"name": "Boltzmann equation at a constant relaxation time, on HSE06's bands with spin–orbit coupling, as our own script fitted them to its levels and r²SCAN's", "program": "The DFT code and BoltzTraP2 26.3.1", "known_error": "In our only tests with gaps over 1 eV in r²SCAN, on three oxides and TiCoSb, whose gaps reach 2.2 eV, it fell short of all 14 measured coefficients, typically by a third. Our checks add no k-points between the lines that a note describes, so a value can occasionally be off by several times what they show, above all where many bands cross near an edge, as in a supercell."}, "notes": ["Each mass is that of one parabolic band with as many holes and the same conductivity or Seebeck coefficient.", "While one sign of carrier conducts, the coefficient depends on how the relaxation time changes with energy, and not on its length. The second set of values has scattering in proportion to the density of states, which in doped crystals missed measurements by more, nearly always falling short, and sometimes had the wrong sign.", "The highest power factor is sought among the dopings of 10¹⁷ to 10²¹ per cm³ that give the coefficient the carriers' own sign, and leave the Fermi level within 0.5 eV of the gap.", "Doping only moves the Fermi level in the static crystal's bands, which is crude at 10²¹ per cm³. Phonon drag and polarons are left out, and whether the crystal can be so doped or so heated isn't calculated.", "The remaining notes are on the crystal's structure and ground state.", "The gap in r²SCAN is typically 20 to 30% too narrow, by our tests."], "caution": "Some of these results are doubtful; see the notes after them.", "values": {"net_doping_per_cm3": [1e+18, 1e+19, 1e+20, 1e+21], "seebeck_coefficient_microvolt_per_K": {"300 K": [663, 464, 268, 73], "600 K": [712, 513, 314, 113], "900 K": [741, 542, 344, 144]}, "seebeck_coefficient_with_scattering_by_density_of_states_microvolt_per_K": {"300 K": [619, 422, 234, 103], "600 K": [718, 520, 324, 136], "900 K": [751, 552, 354, 155]}, "seebeck_coefficient_by_axis_microvolt_per_K": {"best conducting": {"300 K": [674, 476, 279, 84], "600 K": [721, 522, 324, 121], "900 K": [747, 549, 350, 149]}, "second": {"300 K": [635, 437, 238, 24], "600 K": [673, 474, 274, 61], "900 K": [699, 501, 302, 97]}, "third": {"300 K": [599, 401, 203, 8], "600 K": [661, 463, 264, 69], "900 K": [716, 518, 320, 142]}}, "conductivity_over_relaxation_time_1e18_per_ohm_m_s": {"300 K": [0.0084, 0.084, 0.81, 5.8], "600 K": [0.0056, 0.056, 0.55, 4.4], "900 K": [0.0043, 0.043, 0.42, 3.6]}, "conductivity_over_relaxation_time_by_axis_1e18_per_ohm_m_s": {"best conducting": {"300 K": [0.019, 0.19, 1.8, 15], "600 K": [0.014, 0.14, 1.3, 11], "900 K": [0.011, 0.11, 1.1, 9.4]}, "second": {"300 K": [0.0049, 0.049, 0.46, 2.5], "600 K": [0.0025, 0.025, 0.24, 1.5], "900 K": [0.0016, 0.016, 0.15, 1.1]}, "third": {"300 K": [0.0014, 0.014, 0.12, 0.45], "600 K": [0.00057, 0.0057, 0.053, 0.3], "900 K": [0.00036, 0.0036, 0.035, 0.25]}}, "fermi_level_below_the_valence_band_top_eV": {"300 K": [-0.14, -0.08, -0.02, 0.07], "600 K": [-0.34, -0.22, -0.1, 0.05], "900 K": [-0.55, -0.37, -0.19, 0.02]}, "conductivity_mass_in_electron_masses": {"300 K": [3.4, 3.4, 3.5, 4.8], "600 K": [5.0, 5.0, 5.2, 6.5], "900 K": [6.5, 6.6, 6.7, 7.9]}, "seebeck_mass_in_electron_masses": {"300 K": [3.7, 3.7, 3.6, 2.5], "600 K": [2.7, 2.7, 2.7, 2.1], "900 K": [2.3, 2.3, 2.2, 1.9]}, "highest_power_factor_over_relaxation_time_1e10_W_per_m_K2_s": {"300 K": 7.0, "600 K": 7.6, "900 K": 8.2}, "doping_at_that_power_factor_per_cm3": {"300 K": 3e+20, "600 K": 4e+20, "900 K": 6e+20}, "seebeck_coefficient_at_that_power_factor_microvolt_per_K": {"300 K": 187, "600 K": 194, "900 K": 194}, "gap_of_these_bands_eV": 3.34}, "structure": {"cell": {"a": 20.724, "b": 3.855, "c": 11.924, "beta": 120}, "sites": [["Ta", "2a", 0, 0, 0], ["Ta", "2a", 0.0238, 0, 0.7457], ["Ta", "2a", 0.1027, 0, 0.3717], ["Ta", "2a", 0.2098, 0, 0.7411], ["Ta", "2a", 0.6284, 0, 0.0036], ["Ta", "2a", 0.7354, 0, 0.3705], ["Ta", "2a", 0.8113, 0, 0.0002], ["Ta", "2a", 0.8391, 0, 0.7391], ["Ta", "2a", 0.9199, 0, 0.373], ["O", "2a", 0.0184, 0, 0.3846], ["O", "2a", 0.0474, 0, 0.1844], ["O", "2a", 0.1269, 0, 0.7587], ["O", "2a", 0.1661, 0, 0.5629], ["O", "2a", 0.2104, 0, 0.37], ["O", "2a", 0.2946, 0, 0.9596], ["O", "2a", 0.3216, 0, 0.7477], ["O", "2a", 0.4187, 0, 0.3721], ["O", "2a", 0.5175, 0, 0.0019], ["O", "2a", 0.5477, 0, 0.7915], ["O", "2a", 0.6287, 0, 0.3742], ["O", "2a", 0.6715, 0, 0.1816], ["O", "2a", 0.7153, 0, 0.9959], ["O", "2a", 0.7904, 0, 0.559], ["O", "2a", 0.8199, 0, 0.3586], ["O", "2a", 0.8718, 0, 0.1776], ["O", "2a", 0.8957, 0, 0.9591], ["O", "2a", 0.9689, 0, 0.5671], ["N", "2a", 0.0923, 0, 0.969], ["N", "2a", 0.7481, 0, 0.7832], ["N", "2a", 0.9438, 0, 0.7915]], "relaxed_in": "r²SCAN", "starting_structure": "a calculated one from the Materials Project"}, "ground_state": {"method": "r²SCAN", "program": "dft", "energy_above_hull_meV_per_atom": 9, "magnetic_order": "none"}, "notes_on_the_results": {"notes": ["The bands are r²SCAN's, corrected by a fit to HSE06's own levels at 36 k-points. Near the edges the fit misses a point that is left out of it by about 3 meV, on average.", "The bands have a gap of 3.34 eV, against a gap of 2.49 eV in r²SCAN with spin–orbit coupling.", "Within 0.3 eV of their top, the valence bands have maxima at a point near k = (0, 0.33, 0) (2 valleys), at the zone-boundary point k = (0.5, 0.5, 0) (one valley, in one spin–orbit branch, 0.21 eV lower) and at the zone-boundary point k = (0.5, 0.5, 0) (one valley, in one spin–orbit branch, 0.22 eV lower). Here k is in the reciprocal axes of the conventional cell. Valleys with a barrier of under 15 meV between them count as one. Where the coupling parts the spins, a valley that is named for a point may lie beside it. Where two bands cross, the interpolation can make the crossing look like a valley.", "The sums count the calculated bands' states within 1.2 eV of the band edges, with BoltzTraP2's limit on the Fermi function's argument (fd._FD_XMAX) set to 60. For the second set, our script finds the mean squared velocity at each energy in bins of 0.005 meV, on up to eight randomly shifted k-meshes.", "BoltzTraP2 interpolated the bands from 1,108 k-points that symmetry leaves distinct, and misses further points near the edges by about 1 meV. The crystal's lattice planes lie up to 10.3 Å apart, so each k-point near a band edge was put on a line of 16 across the zone, at right angles to those planes. As a check, the sums were repeated with lines of half as many, and with a Fourier series that is smoother from one line to the next, each time with other random shifts. That changes the given tables of Seebeck coefficients and conductivities by 1% or less, with a coefficient's size taken as at least 86 μV/K and at most 500.", "The values without an axis are for grains of all orientations side by side. In so low a symmetry the axes are the conductivity's principal ones, which are found anew at each doping and temperature. It can conduct under 5% as well along the third as it does at best, so the coefficient there is of little use."]}, "run_times": {"this_property": ["r²SCAN+SOC single point with band energies, 5 runs (30 atoms, 24 k-points): from 35 s (bands at 6 k-points) to 79 s (bands at 53 k-points) on 16 vCPUs (AMD EPYC), summing to 5.0 min.", "Gaussian-process model of a hybrid's correction to the bands, 3 runs: 1 to 2 s each on 4 vCPUs (AMD EPYC), summing to 5 s.", "HSE06+SOC single point with band energies, 5 runs (30 atoms, 12 k-points, bands at 6 k-points, light settings): 3.0 to 3.8 min each on 32 vCPUs (AMD EPYC), summing to 17 min.", "r²SCAN+SOC single point with band energies, 16 runs (30 atoms, 24 k-points): from 82 s to 10 min (both of those: bands at 62 k-points) on 16 vCPUs (Intel Xeon), summing to 59 min.", "BoltzTraP2, band interpolation and Boltzmann transport, 3 runs (30 atoms, 32 bands): from 29 s (564 irreducible k-points) to 41 s (1,108 irreducible k-points) on 4 vCPUs (Intel Xeon), summing to 1.8 min.", "BoltzTraP2, band interpolation and search for valleys (30 atoms, 32 bands, 114 irreducible k-points): 4 s on 4 vCPUs (Intel Xeon).", "Together these used 26 vCPU-hours."]}}